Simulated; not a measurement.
{"fragment": "CH3CH2OH", "formula": "C2H6O", "face": "Mo(110)", "about": "Part of a network of reactions for the thermal atomic layer deposition of Mo on itself. The slab was cut from the crystal at rev-vdW-DF2's lattice (a = 3.149 Å), and is 6.7 Å thick, with its lowest 50% of atoms held. In rev-vdW-DF2's tests of this slab with Cl, CO and an adatom, a finer k-mesh than the energies' moved an energy of adsorption by up to 0.03 eV (1.5%), a wider cell (where the site was the same) by 0.02 eV (0.8%), and more held layers by 0.02 eV (0.9%), where the percentages are of those energies' mean size. ", "method": "Plane-wave PAW DFT. rev-vdW-DF2 made the structures and vibrations, from starts that learned potentials proposed, and r²SCAN+rVV10, optB88-vdW and RPBE are single points on those structures. optB88-vdW is close kin to rev-vdW-DF2, so their agreement shows little, and RPBE has no dispersion, so it binds large fragments too weakly. A star marks what is adsorbed. Each fragment is alone in its cell on a clean face, where a film that grows is crowded and rough. Energies are electronic, with no zero-point energy unless they say so. The slab is Mo64, with its lowest 32 atoms held, in a cell of 1.12 nm² by 25 Å, with a dipole correction. Its k-mesh is 2×2 shifted for structures and 3×3 for energies, which are extrapolated from a Gaussian smearing of 0.2 eV. Each energy had a search for lower electronic states. rev-vdW-DF2's also tested for a magnet, and the other methods have spin only where it found one. Free molecules and solids were relaxed in rev-vdW-DF2 too, in cells and meshes of their own, and each method has one cutoff for them and the slab. Atoms count as bonded within 1.22 times the sum of their covalent radii plus 0.1 Å, and hollows of different stacking aren't told apart. Wavenumbers are with the slab held still, so by the reduced mass the stretch of a bond to one of its atoms is too low, by up to about half where that atom is much the lighter.", "search": "The learned potential PET-MAD relaxed 112 starts, which were made by docking it at random sites. It then tried 64 changes to the lowest. Another learned potential relaxed 144 more starts. DFT relaxed 5 of the proposed structures.", "known_errors": ["Against 9 binding energies of H, O and small molecules on Ru, Rh and Ir, derived from measurements, the mean absolute error was 0.33 eV (29% of the mean size) in rev-vdW-DF2, 0.49 (43%) in r²SCAN+rVV10, 0.33 (29%) in optB88-vdW and 0.29 (25%) in RPBE. In rev-vdW-DF2, all of them were too strong. RPBE's error is mostly that of NH₃ and two alkanes, which it binds too weakly or not at all. In rev-vdW-DF2, 7 differences between them of over 0.2 eV (0.61 on average) were 25% off, and 100% had the right sign. So rev-vdW-DF2 missed our pass mark (0.2 eV and 25%, with differences under 50% off and 85% right in sign). Trends between faces are barely tested. No measured case had a halogen, a precursor or a large ligand, or was on Mo or a compound.", "A random 75 early fragments were searched again, about three times as hard and from another seed. In rev-vdW-DF2 that found a state over 0.1 eV lower (3% of a mean formation energy) in 6 of them, by at most 0.8 eV. The larger ones among them had had about 50 to 65 starts on PET-MAD, where later ones have 112."], "adsorption_energy_eV": {"reaction": "CH3CH2OH(g) → CH3CH2OH*", "rev-vdW-DF2": -0.92, "r²SCAN+rVV10": -1.08, "optB88-vdW": -0.96, "RPBE": -0.14, "range": "0.94 eV, 121% of their mean size (0.16 eV without RPBE)", "signs": "agree"}, "formation_energy_eV": {"reaction": "2 CH4(g) + H2O(g) → CH3CH2OH* + 2 H2(g)", "rev-vdW-DF2": 0.74, "r²SCAN+rVV10": 0.77, "optB88-vdW": 0.69, "RPBE": 1.79, "range": "1.10 eV, 110% of their mean size (0.08 eV without RPBE)", "signs": "agree"}, "desorption": {"about": "Whole, by detailed balance with an ideal gas, assuming that every collision sticks with no barrier, on 15 sites a nm². It may react sooner. The adsorbate's atoms vibrate harmonically on a rigid slab, with imaginary modes and those under 50 cm⁻¹ raised to that, which understates the entropy of what is loosely bound.", "°C": [200, 300, 400], "rev-vdW-DF2_zero_point_change_on_adsorbing_eV": 0.03, "free_energy_of_adsorption_at_10_Pa_eV": {"rev-vdW-DF2": [0.32, 0.57, 0.81], "r²SCAN+rVV10": [0.16, 0.41, 0.66], "optB88-vdW": [0.28, 0.53, 0.77]}, "log10_rate_constant_per_s": {"rev-vdW-DF2": [7.5, 9.0, 10.1], "r²SCAN+rVV10": [5.8, 7.7, 8.9], "optB88-vdW": [7.1, 8.7, 9.8], "range": [1.7, 1.3, 1.2]}, "unbound_at_this_structure_or_too_weakly_bound_for_a_rate_in": ["RPBE"]}, "in_rev-vdW-DF2": {"bonded": "O to 2 Mo", "bonds_to_the_slab_Å": {"O8–Mo(s)": [2.36, 2.38]}, "own_bonds_Å": {"C1–H2": 1.1, "C1–H3": 1.1, "C1–H4": 1.1, "C1–C5": 1.51, "C5–H6": 1.1, "C5–H7": 1.1, "C5–O8": 1.48, "O8–H9": 0.99}, "bader_charge_e": -0.06, "bader_charges_e": {"C1": 0.02, "H2": 0.02, "H3": 0.02, "H4": 0.01, "C5": 0.39, "H6": 0.03, "H7": 0.03, "O8": -1.12, "H9": 0.55}, "work_function_eV": {"clean": 4.84, "with_it": 3.94}, "d_band_centre_of_the_bonded_atoms_when_clean_eV": -0.21, "largest_move_of_a_slab_atom_Å": 0.08, "wavenumbers_cm-1": "43 51 99 147 180 214 295 435 519 778 793 967 1020 1086 1204 1274 1330 1364 1422 1430 1443 2933 2941 2994 3013 3017 3341", "poses_and_their_eV_above_it_on_the_structures_mesh": [["O to 2 Mo", 0.0], ["O to 1 Mo", 0.06]], "structure_Å": "C1 0.00 0.00 3.94; H2 -0.89 0.19 3.32; H3 -0.02 0.69 4.81; H4 -0.05 -1.03 4.33; C5 1.26 0.24 3.15; H6 1.30 1.25 2.72; H7 2.18 0.05 3.72; O8 1.30 -0.65 1.97; H9 1.40 -1.60 2.24; Mo(s) -0.11 -0.52 0.06; Mo(s) 2.68 -0.61 0.05"}, "run_times": ["a search for a fragment's poses with the learned potential PET-MAD (73 atoms): 307 s on 16 vCPUs (AMD EPYC).", "relaxations with a learned potential, and not DFT (73 atoms): 29 s on one shared H100.", "rev-vdW-DF2 relaxation of a slab, 6 runs (64 to 73 atoms): 29 to 482 s each on 16 vCPUs (AMD EPYC).", "rev-vdW-DF2 single point on a slab, with a search for lower electronic states, 4 runs (64 to 73 atoms): 20 to 452 s each on 16 vCPUs (AMD EPYC, Intel Xeon).", "r²SCAN+rVV10 single point on a slab, with a search for lower electronic states, 2 runs (64 to 73 atoms): 166 to 193 s each on 16 vCPUs (AMD EPYC).", "optB88-vdW single point on a slab, with a search for lower electronic states, 2 runs (64 to 73 atoms): 41 to 70 s each on 16 vCPUs (AMD EPYC).", "RPBE single point on a slab, with a search for lower electronic states, 2 runs (64 to 73 atoms): 45 to 68 s each on 16 vCPUs (AMD EPYC).", "rev-vdW-DF2 force constants of an adsorbate by finite differences in the DFT code, 2 runs (73 atoms): 463 to 656 s each on 16 vCPUs (AMD EPYC)."]}